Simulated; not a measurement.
{"formula": "TlZnInCl6", "space_group": "P312", "property": "band gap", "method": {"name": "HSE06, without phonons or spin–orbit coupling, but for the values that name the coupling", "program": "dft"}, "notes": ["HSE06's band edges were sought on its k-mesh, at points where the ground state's bands lie at or near their edges, and where its own levels pointed to a narrower gap. So a place that symmetry doesn't fix is usually taken from those bands, and is only rough.", "The change that spin–orbit coupling makes to the gap is from HSE06 made self-consistent with it.", "In our tests on five halides of Tl or Pb, HSE06's gap with the coupling was 0.4 to 1.0 eV narrower than the measured one.", "Coordinates of k are in the reciprocal axes of the conventional cell."], "structure": {"cell": {"a": 6.445, "c": 6.986}, "sites": [["Tl", "1a", 0, 0, 0], ["Zn", "1d", "1/3", "2/3", 0.5], ["In", "1f", "2/3", "1/3", 0.5], ["Cl", "6l", 0.0078, 0.3734, 0.7046]], "relaxed_in": "r²SCAN+rVV10", "starting_structure": "a calculated one from the Alexandria database"}, "values": {"band_gap_eV": 4.21, "gap_type": "indirect", "valence_top_at": "near k = (0.64, −0.32, 0.19)", "conduction_bottom_at": "A", "least_direct_gap_eV": 4.29, "least_direct_gap_at": "near k = (0.67, −0.33, 0.22)", "band_gap_with_spin_orbit_eV": 4.1, "least_direct_gap_with_spin_orbit_eV": 4.14}, "ground_state": {"method": "r²SCAN+rVV10", "program": "dft", "energy_above_hull_meV_per_atom": 27, "band_gap_eV": 3.6, "band_gap_with_spin_orbit_eV": 3.46, "magnetic_order": "none"}, "notes_on_the_results": {"on_the_method": {"known_error": "In our tests on ten ionic halides to which it gave 4 to 6 eV, HSE06 was 1.1 to 2.6 eV narrower than the measured band gap."}}, "run_times": {"this_property": ["HSE06 single point with band energies, 2 runs (9 atoms, 3×3×3 k-mesh): 19 s (bands at 4 k-points) and 33 s (bands at 6 k-points) on 16 vCPUs (Intel Xeon).", "HSE06+SOC single point with band energies (9 atoms, 3×3×3 k-mesh, bands at 4 k-points): 3.5 min on 16 vCPUs (Intel Xeon).", "Together these used 69 vCPU-minutes."]}}